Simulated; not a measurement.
{"formula": "ScRuPtGa", "space_group": "F-43m", "property": "relaxed structure and formation energy", "method": {"name": "r²SCAN", "program": "our DFT code", "known_error": "On alloys and other crystals with few anions or none in our tests, it missed measured formation enthalpies by 0.05 eV per atom and volumes by 1.5% on average. Its competing phases and elements may have used any of our builds. Put on one zero, their energies agreed within 0.13 meV per atom in nine of ten, but about one magnetic run in fifty ended in another state."}, "notes": ["A learned potential took the relaxation's first steps, and DFT finished it. No distortion of lower symmetry was looked for, except any that an order of spins or orbitals brings, so the crystal may be unstable against one.", "The values with spin–orbit coupling rest on a further run, with no atom moved. All the others leave it out. In our tests on six compounds, our DFT code and VASP differed by 0.01 eV per atom on average in the coupling's effect on the formation energy.", "The hull is built from a list of measured and predicted phases of these elements, in the same method. Most of those were relaxed by a learned potential and then loosely by DFT, which in a few left the potential's cell as it was.", "In our tests the cohesive energies of 22 transition metals missed by 0.4 eV per atom on average, and a compound carries its elements' errors in proportion.", "The states at the Fermi level are averaged over about 0.1 eV.", "The formation energy is relative to hcp Sc (ferromagnetic in r²SCAN, unlike the real metal; the moments lower that metal by about 40 meV per Sc atom), hcp Ru, fcc Pt and α-Ga.", "Our list of phases has no other structure of this formula, so none was compared."], "structure": {"cell": {"a": 6.235}, "sites": [["Sc", "4a", 0, 0, 0], ["Ru", "4c", 0.25, 0.25, 0.25], ["Pt", "4d", 0.75, 0.75, 0.75], ["Ga", "4b", 0.5, 0.5, 0.5]], "relaxed_in": "r²SCAN", "before_relaxation": {"source": "a calculated one from the Open Quantum Materials Database", "space_group": "F-43m", "cell": {"a": 6.282}, "sites": [["Sc", "4a", 0, 0, 0], ["Ru", "4c", 0.25, 0.25, 0.25], ["Pt", "4d", 0.75, 0.75, 0.75], ["Ga", "4b", 0.5, 0.5, 0.5]]}}, "values": {"formation_energy_eV_per_atom": -0.864, "energy_above_hull_meV_per_atom": 0, "cohesive_energy_eV_per_atom": 5.57, "band_gap_eV": 0.0, "states_at_fermi_level_per_eV_per_atom": 0.1, "unenhanced_sommerfeld_coefficient_mJ_per_K2_per_mol_of_atoms": 0.24, "density_g_per_cm3": 11.26, "volume_Å3_per_atom": 15.15, "magnetic_order": "none", "formation_energy_with_spin_orbit_eV_per_atom": -0.851, "band_gap_with_spin_orbit_eV": 0.0, "states_at_fermi_level_with_spin_orbit_per_eV_per_atom": 0.1, "dimensions_of_bonding": 3, "is_polar": false, "nearest_neighbours_Å": {"Ru–Ga": 2.7, "Sc–Pt": 2.7, "Sc–Ru": 2.7}, "neighbours": {"Sc": "4 Ru at 2.70 Å, 4 Pt at 2.70 Å and 6 Ga at 3.12 Å", "Ru": "4 Ga at 2.70 Å, 4 Sc at 2.70 Å and 6 Pt at 3.12 Å", "Pt": "4 Sc at 2.70 Å, 4 Ga at 2.70 Å and 6 Ru at 3.12 Å", "Ga": "4 Ru at 2.70 Å, 4 Pt at 2.70 Å and 6 Sc at 3.12 Å"}, "lowest_mixture_of_other_formulas": [{"formula": "ScPtGa", "space_group": "Pnma", "share_of_atoms": 0.75, "formation_energy_eV_per_atom": -1.152, "structure_is_from": "the Materials Project"}, {"formula": "Ru", "share_of_atoms": 0.25}], "energy_above_that_mixture_meV_per_atom": 0}, "notes_on_the_results": {"notes": ["The relaxed crystal is itself among the listed phases, one from Alexandria.", "No lower state came from starting with parallel spins. The first, coarse run had moments, which died in the relaxation.", "Its electrons could fill whole bands, but these overlap the next by at least 0.87 eV."]}, "run_times": {"relaxation_and_ground_state": ["The learned potential PET-MAD, first guess at the structure, which DFT may not use (4 atoms): 10 s on 4 vCPUs (AMD EPYC).", "Our DFT code, r²SCAN single point, 4 runs (4 atoms): from 5 s (5×5×5 k-mesh, spin-polarised) to 9 s (8×8×8 k-mesh, spin-polarised, light settings) on 4 vCPUs (AMD EPYC), summing to 27 s.", "Our DFT code, r²SCAN relaxation, 3 runs (4 atoms, 4 steps): from 10 s (9×9×9 k-mesh, spin-polarised) to 18 s (15×15×15 k-mesh) on 4 vCPUs (AMD EPYC), summing to 41 s.", "Our DFT code, r²SCAN single point with band energies (4 atoms, 9×9×9 k-mesh, bands at 132 k-points): 8 s on 4 vCPUs (AMD EPYC).", "Our DFT code, r²SCAN single point with density of states (4 atoms, 13×13×13 k-mesh): 11 s on 4 vCPUs (AMD EPYC).", "Our DFT code, r²SCAN+SOC single point with density of states (4 atoms, 13×13×13 k-mesh): 10 s on 16 vCPUs (AMD EPYC).", "Together these used 9.1 vCPU-minutes."]}}